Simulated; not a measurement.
{"series": "Ions by the loss of NMe2 from AlCl₃₋ₙ(NMe2)ₙ, in the gas", "what_changes": "the number of Cl ligands that NMe2 replaces, n", "about": "These values are gathered from the members' own records, and the series may have further members that aren't given here. A pair of members is compared in the methods that have both. The methods disagree on it if two put it in opposite orders, each by more than any stated margin, and it's otherwise too close to tell if one is within that margin. Signs are counted likewise. A percentage is null where the mean size is within the margin. Agreement between methods doesn't show that they're right.", "quantities": [{"quantity": "the threshold at 0 K of dissociative attachment, with the electron on what is lost, in eV", "methods_and_checks": ["A threshold is the least energy that an electron has to bring for the parts at rest, with no barrier or resonance calculated, and a negative one means that the step gives out energy. Single points in PySCF, in a triple-zeta basis with diffuse functions (quadruple zeta for CCSD(T)), on ωB97X-D3(BJ) structures, with a shared spin–orbit shift and, unless the value is vertical, zero-point energy. A member may never have been made. Each ion has the lowest form that any start reached. Other isomers weren't searched for, and may lie lower. Thresholds of attachment aren't checked against measurements."], "members": [{"member": "e⁻ + AlCl2(NMe2) → AlCl2 + NMe2⁻", "ωB97M-V": 3.58, "PBE0-D3(BJ)": 3.38, "r²SCAN-D4": 3.28, "B2GP-PLYP-D3(BJ)": 3.55, "CCSD(T)": 3.57}, {"member": "e⁻ + AlCl(NMe2)2 → AlCl(NMe2) + NMe2⁻", "ωB97M-V": 3.51, "PBE0-D3(BJ)": 3.27, "r²SCAN-D4": 3.16, "B2GP-PLYP-D3(BJ)": 3.43, "CCSD(T)": 3.45}, {"member": "e⁻ + Al(NMe2)3 → Al(NMe2)2 + NMe2⁻", "ωB97M-V": 3.61, "PBE0-D3(BJ)": 3.35, "r²SCAN-D4": 3.23, "B2GP-PLYP-D3(BJ)": 3.51, "CCSD(T)": 3.51}], "agreement": {"margin": 0.05, "all methods": {"on_each_member's_sign": {"agree": 3, "disagree": 0}, "on_each_pair's_order": {"agree": 2, "disagree": 0, "too_close_to_tell": 1}}, "PBE0-D3(BJ) against ωB97M-V": {"on_each_member's_sign": {"agree": 3, "disagree": 0}, "on_each_pair's_order": {"agree": 2, "disagree": 0, "too_close_to_tell": 1}, "mean_difference": -0.233, "mean_absolute_difference_as_percent_of_the_mean_size": 6.5, "mean_absolute_difference_in_changes_between_members_as_percent_of_their_mean_size": 60.0}, "r²SCAN-D4 against ωB97M-V": {"on_each_member's_sign": {"agree": 3, "disagree": 0}, "on_each_pair's_order": {"agree": 2, "disagree": 0, "too_close_to_tell": 1}, "mean_difference": -0.343, "mean_absolute_difference_as_percent_of_the_mean_size": 9.6, "mean_absolute_difference_in_changes_between_members_as_percent_of_their_mean_size": 80.0}, "B2GP-PLYP-D3(BJ) against ωB97M-V": {"on_each_member's_sign": {"agree": 3, "disagree": 0}, "on_each_pair's_order": {"agree": 2, "disagree": 0, "too_close_to_tell": 1}, "mean_difference": -0.07, "mean_absolute_difference_as_percent_of_the_mean_size": 2.0, "mean_absolute_difference_in_changes_between_members_as_percent_of_their_mean_size": 70.0}, "CCSD(T) against ωB97M-V": {"on_each_member's_sign": {"agree": 3, "disagree": 0}, "on_each_pair's_order": {"agree": 2, "disagree": 0, "too_close_to_tell": 1}, "mean_difference": -0.0567, "mean_absolute_difference_as_percent_of_the_mean_size": 1.6, "mean_absolute_difference_in_changes_between_members_as_percent_of_their_mean_size": 90.0}}}, {"quantity": "the threshold at 0 K of dissociative ionisation, in eV", "methods_and_checks": ["A threshold is the least energy that an electron has to bring for the parts at rest, with no barrier or resonance calculated, and a negative one means that the step gives out energy. Single points in PySCF, in a triple-zeta basis with diffuse functions (quadruple zeta for CCSD(T)), on ωB97X-D3(BJ) structures, with a shared spin–orbit shift and, unless the value is vertical, zero-point energy. A member may never have been made. Each ion has the lowest form that any start reached. Other isomers weren't searched for, and may lie lower. The check that follows covers only the members that are marked as within it. On 16 measured thresholds of dissociative ionisation (of halomethanes, three hydrides and three carbonyls), ωB97M-V is off by a mean of 0.25 eV (2.1%), which passes the limit of 3% that was set beforehand, as do its trends."], "members": [{"member": "e⁻ + AlCl2(NMe2) → AlCl2⁺ + NMe2 + 2 e⁻", "ωB97M-V": 11.78, "PBE0-D3(BJ)": 11.71, "r²SCAN-D4": 11.64, "B2GP-PLYP-D3(BJ)": 11.83, "CCSD(T)": 11.9}, {"member": "e⁻ + AlCl(NMe2)2 → AlCl(NMe2)⁺ + NMe2 + 2 e⁻", "ωB97M-V": 10.96, "PBE0-D3(BJ)": 10.86, "r²SCAN-D4": 10.81, "B2GP-PLYP-D3(BJ)": 10.95, "CCSD(T)": 11.06}, {"member": "e⁻ + Al(NMe2)3 → Al(NMe2)2⁺ + NMe2 + 2 e⁻", "ωB97M-V": 10.22, "PBE0-D3(BJ)": 10.11, "r²SCAN-D4": 10.06, "B2GP-PLYP-D3(BJ)": 10.18, "CCSD(T)": 10.29}], "agreement": {"margin": 0.05, "all methods": {"on_each_member's_sign": {"agree": 3, "disagree": 0}, "on_each_pair's_order": {"agree": 3, "disagree": 0}}, "PBE0-D3(BJ) against ωB97M-V": {"on_each_member's_sign": {"agree": 3, "disagree": 0}, "on_each_pair's_order": {"agree": 3, "disagree": 0}, "mean_difference": -0.0933, "mean_absolute_difference_as_percent_of_the_mean_size": 0.8, "mean_absolute_difference_in_changes_between_members_as_percent_of_their_mean_size": 2.6}, "r²SCAN-D4 against ωB97M-V": {"on_each_member's_sign": {"agree": 3, "disagree": 0}, "on_each_pair's_order": {"agree": 3, "disagree": 0}, "mean_difference": -0.15, "mean_absolute_difference_as_percent_of_the_mean_size": 1.4, "mean_absolute_difference_in_changes_between_members_as_percent_of_their_mean_size": 1.3}, "B2GP-PLYP-D3(BJ) against ωB97M-V": {"on_each_member's_sign": {"agree": 3, "disagree": 0}, "on_each_pair's_order": {"agree": 3, "disagree": 0}, "mean_difference": 0.0, "mean_absolute_difference_as_percent_of_the_mean_size": 0.3, "mean_absolute_difference_in_changes_between_members_as_percent_of_their_mean_size": 5.8}, "CCSD(T) against ωB97M-V": {"on_each_member's_sign": {"agree": 3, "disagree": 0}, "on_each_pair's_order": {"agree": 3, "disagree": 0}, "mean_difference": 0.0967, "mean_absolute_difference_as_percent_of_the_mean_size": 0.9, "mean_absolute_difference_in_changes_between_members_as_percent_of_their_mean_size": 3.2}}}, {"quantity": "the threshold at 0 K of dissociative attachment, with the electron on what remains, in eV", "methods_and_checks": ["A threshold is the least energy that an electron has to bring for the parts at rest, with no barrier or resonance calculated, and a negative one means that the step gives out energy. Single points in PySCF, in a triple-zeta basis with diffuse functions (quadruple zeta for CCSD(T)), on ωB97X-D3(BJ) structures, with a shared spin–orbit shift and, unless the value is vertical, zero-point energy. A member may never have been made. Each ion has the lowest form that any start reached. Other isomers weren't searched for, and may lie lower. Thresholds of attachment aren't checked against measurements."], "members": [{"member": "e⁻ + AlCl2(NMe2) → AlCl2⁻ + NMe2", "ωB97M-V": 1.62, "PBE0-D3(BJ)": 1.55, "r²SCAN-D4": 1.6, "B2GP-PLYP-D3(BJ)": 1.77, "CCSD(T)": 1.73}, {"member": "e⁻ + AlCl(NMe2)2 → AlCl(NMe2)⁻ + NMe2", "ωB97M-V": 2.12, "PBE0-D3(BJ)": 2.01, "r²SCAN-D4": 2.01, "B2GP-PLYP-D3(BJ)": 2.24, "CCSD(T)": 2.19}, {"member": "e⁻ + Al(NMe2)3 → Al(NMe2)2⁻ + NMe2", "ωB97M-V": 2.79, "PBE0-D3(BJ)": 2.65, "r²SCAN-D4": 2.59, "B2GP-PLYP-D3(BJ)": 2.9, "CCSD(T)": 2.8}], "agreement": {"margin": 0.05, "all methods": {"on_each_member's_sign": {"agree": 3, "disagree": 0}, "on_each_pair's_order": {"agree": 3, "disagree": 0}}, "PBE0-D3(BJ) against ωB97M-V": {"on_each_member's_sign": {"agree": 3, "disagree": 0}, "on_each_pair's_order": {"agree": 3, "disagree": 0}, "mean_difference": -0.107, "mean_absolute_difference_as_percent_of_the_mean_size": 4.9, "mean_absolute_difference_in_changes_between_members_as_percent_of_their_mean_size": 6.0}, "r²SCAN-D4 against ωB97M-V": {"on_each_member's_sign": {"agree": 3, "disagree": 0}, "on_each_pair's_order": {"agree": 3, "disagree": 0}, "mean_difference": -0.11, "mean_absolute_difference_as_percent_of_the_mean_size": 5.1, "mean_absolute_difference_in_changes_between_members_as_percent_of_their_mean_size": 15.4}, "B2GP-PLYP-D3(BJ) against ωB97M-V": {"on_each_member's_sign": {"agree": 3, "disagree": 0}, "on_each_pair's_order": {"agree": 3, "disagree": 0}, "mean_difference": 0.127, "mean_absolute_difference_as_percent_of_the_mean_size": 5.8, "mean_absolute_difference_in_changes_between_members_as_percent_of_their_mean_size": 3.4}, "CCSD(T) against ωB97M-V": {"on_each_member's_sign": {"agree": 3, "disagree": 0}, "on_each_pair's_order": {"agree": 3, "disagree": 0}, "mean_difference": 0.0633, "mean_absolute_difference_as_percent_of_the_mean_size": 2.9, "mean_absolute_difference_in_changes_between_members_as_percent_of_their_mean_size": 8.5}}}]}